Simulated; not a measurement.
{"formula": "C4H7O2N", "space_group": "P2_1", "property": "electric field gradients and quadrupole couplings", "method": {"name": "r²SCAN+rVV10", "program": "dft", "known_error": "In our tests on 74 crystals, 83 quadrupole couplings of various elements lay typically 10% from the measured ones, and within 25% four times in five, though small ones can be far off."}, "notes": ["The gradients are for atoms at rest. Vzz is the tensor's principal value of largest size. A coupling is the size of eQVzz/h, for the isotope's tabulated quadrupole moment Q (Stone, IAEA, INDC(NDS)-0833, 2021). A site's number counts its element's sites in the structure's order.", "Our tests had no ²H, and no ¹⁴N in a molecule. Where water or a CH₃, NH₃ or NH₄ group turns, a measured coupling is an average, and can be far smaller.", "The remaining notes are on the crystal's structure and ground state.", "In a crystal of molecules, the gap in r²SCAN+rVV10 was typically 35 to 45% narrower than by G₀W₀ in our tests."], "structure": {"cell": {"a": 5.675, "b": 7.005, "c": 6.438, "beta": 117.05}, "sites": [["C", "2a", 0.1578, 0.0244, 0.2355], ["C", "2a", 0.1152, 0.3807, 0.6701], ["C", "2a", 0.1412, 0.5415, 0.8432], ["C", "2a", 0.3301, 0.5, 0.096], ["H", "2a", 0.1514, 0.4191, 0.5231], ["H", "2a", 0.2025, 0.679, 0.8038], ["H", "2a", 0.2779, 0.1466, 0.3287], ["H", "2a", 0.2281, 0.736, 0.3577], ["H", "2a", 0.2133, 0.9759, 0.1028], ["H", "2a", 0.2168, 0.2484, 0.7511], ["H", "2a", 0.2959, 0.8992, 0.581], ["O", "2a", 0.2542, 0.527, 0.2497], ["O", "2a", 0.4428, 0.9426, 0.8638], ["N", "2a", 0.1776, 0.8669, 0.4029]], "relaxed_in": "r²SCAN+rVV10", "starting_structure": "a measured one from the Crystallography Open Database"}, "values": {"sites": {"C1": {"Vzz_1e21_V_per_m2": 3.92, "asymmetry": 0.35}, "C2": {"Vzz_1e21_V_per_m2": 3.85, "asymmetry": 0.42}, "C3": {"Vzz_1e21_V_per_m2": -1.15, "asymmetry": 0.53}, "C4": {"Vzz_1e21_V_per_m2": 3.98, "asymmetry": 0.28}, "H1": {"Vzz_1e21_V_per_m2": 2.59, "asymmetry": 0.04, "isotope": "2H", "quadrupole_coupling_size_MHz": 0.179, "highest_NQR_line_MHz": 0.136}, "H2": {"Vzz_1e21_V_per_m2": 2.66, "asymmetry": 0.01, "isotope": "2H", "quadrupole_coupling_size_MHz": 0.184, "highest_NQR_line_MHz": 0.138}, "H3": {"Vzz_1e21_V_per_m2": 2.75, "asymmetry": 0.05, "isotope": "2H", "quadrupole_coupling_size_MHz": 0.19, "highest_NQR_line_MHz": 0.145}, "H4": {"Vzz_1e21_V_per_m2": 2.36, "asymmetry": 0.04, "isotope": "2H", "quadrupole_coupling_size_MHz": 0.163, "highest_NQR_line_MHz": 0.124}, "H5": {"Vzz_1e21_V_per_m2": 2.6, "asymmetry": 0.07, "isotope": "2H", "quadrupole_coupling_size_MHz": 0.179, "highest_NQR_line_MHz": 0.137}, "H6": {"Vzz_1e21_V_per_m2": 2.62, "asymmetry": 0.04, "isotope": "2H", "quadrupole_coupling_size_MHz": 0.181, "highest_NQR_line_MHz": 0.138}, "H7": {"Vzz_1e21_V_per_m2": 1.92, "asymmetry": 0.02, "isotope": "2H", "quadrupole_coupling_size_MHz": 0.132, "highest_NQR_line_MHz": 0.1}, "O1": {"Vzz_1e21_V_per_m2": -13.6, "asymmetry": 0.45, "isotope": "17O", "quadrupole_coupling_size_MHz": 8.43, "highest_NQR_line_MHz": 2.44}, "O2": {"Vzz_1e21_V_per_m2": -11.7, "asymmetry": 0.58, "isotope": "17O", "quadrupole_coupling_size_MHz": 7.22, "highest_NQR_line_MHz": 2.05}, "N": {"Vzz_1e21_V_per_m2": -3.18, "asymmetry": 0.51, "Vzz_axis": "at 38° to the line to its nearest atom, an H", "isotope": "14N", "quadrupole_coupling_size_MHz": 1.57, "highest_NQR_line_MHz": 1.38}}}, "ground_state": {"method": "r²SCAN+rVV10", "program": "dft", "energy_above_hull_meV_per_atom": 192, "magnetic_order": "none"}, "notes_on_the_results": {"notes": ["By Löwdin's projections, N's p orbital along the axis of Vzz holds 1.43 electrons, and the two across it 1.27 each on average. These counts move charge from anions to cations, so they compare only between sites with like neighbours, and to about 0.03 electron. In our tests an imbalance of under 0.2 electron followed the gradient poorly.", "The remaining notes are on the crystal's structure and ground state.", "Its volume ends 7% smaller and its cell's b ends 11% shorter than in the measured structure from which it began. The calculation leaves out thermal and zero-point expansion."]}, "run_times": {"this_property": ["r²SCAN+rVV10 single point with electric field gradients (28 atoms, 180 k-points): 9 s on 16 vCPUs (AMD EPYC).", "r²SCAN+rVV10 single point (28 atoms, 180 k-points): 11 s on 16 vCPUs (AMD EPYC).", "Together these used 5.3 vCPU-minutes."]}}